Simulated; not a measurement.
{"formula": "Be2BrCl3", "space_group": "Cm", "property": "electric field gradients and quadrupole couplings", "method": {"name": "r²SCAN+rVV10", "program": "dft", "known_error": "In our tests on 74 crystals, 83 quadrupole couplings of various elements lay typically 10% from the measured ones, and within 25% four times in five, though small ones can be far off."}, "notes": ["The gradients are for atoms at rest. Vzz is the tensor's principal value of largest size. A coupling is the size of eQVzz/h, for the isotope's tabulated quadrupole moment Q (Stone, IAEA, INDC(NDS)-0833, 2021). A site's number counts its element's sites in the structure's order.", "The remaining notes are on the crystal's structure and ground state.", "The gap of a halide in r²SCAN+rVV10 is typically 25 to 35% too narrow, by our tests."], "caution": "Some of these results are doubtful; see the notes after them.", "structure": {"cell": {"a": 11.196, "b": 5.278, "c": 5.258, "beta": 117.31}, "sites": [["Be", "4b", 0, 0.2463, 0], ["Br", "2a", 0.3759, 0, 0.6478], ["Cl", "2a", 0.1111, 0, 0.9007], ["Cl", "2a", 0.6098, 0, 0.3085], ["Cl", "2a", 0.8921, 0, 0.1089]], "relaxed_in": "r²SCAN+rVV10", "starting_structure": "a calculated one from the Open Quantum Materials Database"}, "values": {"sites": {"Be": {"Vzz_1e21_V_per_m2": 0.036, "asymmetry": 0.96, "isotope": "9Be", "quadrupole_coupling_size_MHz": 0.047, "highest_NQR_line_MHz": 0.027}, "Br": {"Vzz_1e21_V_per_m2": -22.0, "asymmetry": 0.24, "isotope": "79Br", "quadrupole_coupling_size_MHz": 164, "highest_NQR_line_MHz": 82.9}, "Cl1": {"Vzz_1e21_V_per_m2": -10.2, "asymmetry": 0.02, "Vzz_axis": "at 90° to its shortest bond (to Be)", "isotope": "35Cl", "quadrupole_coupling_size_MHz": 20.1, "highest_NQR_line_MHz": 10.0}, "Cl2": {"Vzz_1e21_V_per_m2": -10.3, "asymmetry": 0.1, "Vzz_axis": "at 90° to its shortest bond (to Be)", "isotope": "35Cl", "quadrupole_coupling_size_MHz": 20.3, "highest_NQR_line_MHz": 10.2}, "Cl3": {"Vzz_1e21_V_per_m2": -10.1, "asymmetry": 0.02, "Vzz_axis": "at 90° to its shortest bond (to Be)", "isotope": "35Cl", "quadrupole_coupling_size_MHz": 19.9, "highest_NQR_line_MHz": 9.93}}}, "ground_state": {"method": "r²SCAN+rVV10", "program": "dft", "energy_above_hull_meV_per_atom": 14, "magnetic_order": "none"}, "notes_on_the_results": {"notes": ["By Löwdin's projections, Cl1's p orbital along the axis of Vzz holds 1.88 electrons, and the two across it 1.71 each on average; Cl2's p orbital along the axis of Vzz holds 1.88 electrons, and the two across it 1.71 each on average; Cl3's p orbital along the axis of Vzz holds 1.88 electrons, and the two across it 1.71 each on average. These counts move charge from anions to cations, so they compare only between sites with like neighbours, and to about 0.03 electron. In our tests an imbalance of under 0.2 electron followed the gradient poorly.", "Where the asymmetry is near 1, Vzz's sign and axis say little."]}, "run_times": {"this_property": ["r²SCAN+rVV10 single point with electric field gradients (6 atoms, 288 k-points): 16 s on 4 vCPUs (Intel Xeon).", "r²SCAN+rVV10 single point (6 atoms, 288 k-points): 20 s on 4 vCPUs (Intel Xeon).", "Together these used 2.4 vCPU-minutes."]}}